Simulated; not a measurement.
{"formula": "Al2Se3", "space_group": "Cc", "property": "dielectric response", "method": {"name": "r²SCAN perturbation theory for the field, and r²SCAN+rVV10 finite displacements for the vibrations, at 0 K", "program": "dft", "known_error": "In our tests against measurements, in r²SCAN, electronic permittivities of main-group and closed-shell compounds were typically 4% too high (65 crystals), and static ones under 20 were 4% off (85, mostly measured at room temperature)."}, "notes": ["The indices and the reflectance, at normal incidence, hold well below the gap and above the vibrations, and the polarisability is by Clausius and Mossotti's relation. A single permittivity is a mean over directions, and the single index and the reflectance follow from the mean electronic permittivity. The principal indices are listed lowest first, and the birefringence is their spread.", "Tensors have x along a and y in the plane of a and b, and a Born tensor is that of the atom at its site's listed position, with a row for each direction of the field. An element's sites are numbered in the structure's order.", "The listed frequencies are harmonic, at Γ and transverse, with each degenerate set given once. Stability away from Γ wasn't calculated.", "The static permittivity is for a cell that keeps its shape, so it leaves out any part from a piezoelectric strain.", "The remaining notes are on the crystal's structure and ground state.", "A crystal with this formula and space group has been made, but this one began from another, predicted structure, and needn't have the same arrangement of atoms.", "The gap in r²SCAN+rVV10 is typically 20 to 30% too narrow, by our tests."], "caution": "The crystal's structure or ground state is in some doubt; see the notes after the results.", "structure": {"cell": {"a": 6.68, "b": 11.725, "c": 6.656, "beta": 108.64}, "sites": [["Al", "4a", 0, 0.0847, 0], ["Al", "4a", 0.0314, 0.2525, 0.5026], ["Se", "4a", 0.1352, 0.4152, 0.3644], ["Se", "4a", 0.1457, 0.2542, 0.8877], ["Se", "4a", 0.1586, 0.0792, 0.3837]], "relaxed_in": "r²SCAN+rVV10", "starting_structure": "a calculated one from the Alexandria database"}, "values": {"static_permittivity": 8.1, "electronic_permittivity": 5.5, "ionic_permittivity": 2.6, "refractive_index": 2.35, "principal_refractive_indices": [2.334, 2.334, 2.368], "birefringence": 0.035, "reflectance_below_the_gap": 0.162, "electronic_polarisability_Å3_per_formula_unit": 17.7, "static_permittivity_tensor": [[7.79, 0, -0.48], [0, 7.8, 0], [-0.48, 0, 8.7]], "electronic_permittivity_tensor": [[5.49, 0, -0.07], [0, 5.45, 0], [-0.07, 0, 5.56]], "born_charges_e": [{"site": "Al1", "mean": 2.51, "tensor": [[2.63, 0.39, -0.18], [-0.59, 2.41, -0.05], [-0.27, -0.03, 2.49]]}, {"site": "Al2", "mean": 2.49, "tensor": [[2.45, 0.49, 0.09], [-0.4, 2.49, -0.3], [0.18, 0.26, 2.52]]}, {"site": "Se1", "mean": -1.6, "tensor": [[-2.12, -0.52, -0.05], [-0.54, -1.54, 0.06], [-0.1, -0.02, -1.13]]}, {"site": "Se2", "mean": -1.69, "tensor": [[-1.97, -0.55, -0.21], [-0.45, -1.23, 0.36], [-0.21, 0.37, -1.88]]}, {"site": "Se3", "mean": -1.71, "tensor": [[-0.99, -0.13, 0.35], [-0.04, -2.12, 0.09], [0.4, -0.04, -2.0]]}], "infrared_active_frequencies_cm-1": [65, 66, 75, 90, 107, 107, 113, 119, 139, 140, 144, 158, 201, 206, 207, 301, 305, 309, 316, 317, 342, 353, 366, 390, 392, 413, 423], "permittivity_that_each_adds": [0.01, 0.15, 0.07, 0.15, 0.06, 0.0, 0.01, 0.02, 0.04, 0.0, 0.0, 0.02, 0.0, 0.0, 0.0, 0.3, 0.0, 0.53, 0.3, 0.21, 0.18, 0.02, 0.02, 0.13, 0.28, 0.01, 0.07], "other_optical_frequencies_cm-1": [], "highest_polar_longitudinal_frequency_cm-1": 441}, "ground_state": {"method": "r²SCAN+rVV10", "program": "dft", "energy_above_hull_meV_per_atom": 5, "magnetic_order": "none"}, "notes_on_the_results": {"notes": ["Of the 2.60 that the ions add to the mean permittivity, 0.53 comes from the vibration at 309 cm⁻¹ (kinetic energy 75% Al and 25% Se), 0.30 from that at 316 cm⁻¹ (77% Al and 23% Se) and 0.30 from that at 301 cm⁻¹ (74% Al and 26% Se). The lowest vibration that adds 0.1 or more is at 66 cm⁻¹ (88% Se and 12% Al), and adds 0.15. The polar vibrations' mean frequency, weighted by what each adds and taken over inverse squares, is 165 cm⁻¹.", "The lowest optical vibration's kinetic energy is 85% Se and 15% Al, and the highest one's 86% Al and 14% Se.", "The remaining notes are on the crystal's structure and ground state.", "The crystal lies 5 meV per atom above another structure of this formula, one built by analogy with a form of GaCrSe₃, in space group Pnma."]}, "run_times": {"this_property": ["r²SCAN+rVV10 finite-difference Γ-point phonons with their ground state (10 atoms, 4×4×4 k-mesh): 3.7 min on 16 vCPUs (Intel Xeon).", "r²SCAN DFPT permittivity and Born charges with their ground state (10 atoms, 4×4×4 k-mesh, further k-points of its own for the field's response): 52 s on 16 vCPUs (Intel Xeon).", "Together these used 74 vCPU-minutes."]}}